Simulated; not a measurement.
{"property": "hyperfine couplings of a paramagnetic defect, as ESR and ENDOR would see them", "host": "bulk hexagonal BN", "formula": "BN", "defect": "Mg on a site of B next to N on a site of B", "symbol": "Mg_B–N_B", "charge": 0, "spin_S": "1/2", "method": "Every coupling is calculated by DFT, and not measured, in the plane-wave PAW program VASP 6.6.1 (a patched build), with the tensors as in Szász, Hornos, Marsman and Gali (Phys. Rev. B 88, 075202). Each is under its method's name: the screened hybrid HSE06; DD-PBE0, an unscreened hybrid with a share of 1/ε∞ = 0.262 of exact exchange (with ε∞ from r²SCAN in our DFT code); the meta-GGA r²SCAN; or the GGA PBEsol. With less exact exchange a trapped carrier tends to spread further. The cell has 168 sites, on the measured lattice (Wyckoff, Crystal Structures, volume 1, 1963), with the Γ point alone, a cutoff of 405 eV and the PAW files B, Mg_pv and N. The starting structure and the spin came from an earlier search over sites, shapes and spins, in r²SCAN and HSE06 in our DFT code. HSE06 relaxed it at that spin, aiming at forces under 0.05 eV/Å. Each method was then made self-consistent at that one structure and spin, from HSE06's orbitals. The contact term includes VASP's perturbative term for the core's polarisation at B and N, which VASP finds with a GGA's potential in every method. It leaves out the frozen core's polarisation at Mg. The calculation is scalar-relativistic, with no spin–orbit coupling, and so has no g shift and no orbital term. It has no vibrations either. Nuclear spins, moments and abundances are from EasySpin's table, after Stone (IAEA INDC(NDS)-0658 and 0650).", "lab_check": "For nuclei other than transition-metal guests' own, the method passed its check against 73 measured couplings of 45 centres: HSE06's median error in a coupling's size was 7%, with 65 within 30%. DD-PBE0's was 7%, r²SCAN's 10% and PBEsol's 19%. HSE06's median error in 16 measured quadrupole couplings' sizes was 8%, and 58 of 71 centres had the point group of their source's model. Signs weren't checked, and many of the measured values were read from abstracts or from others' tables. Another 8 measured centres have no finished calculation.", "known_error": "In tests in HSE06 on a few centres, the largest coupling of the atom with the most spin changed by up to 7% in a cell twice as large (5 centres, in SiC, AlN, Si₃N₄ and HfO₂), by up to 3% with a higher cutoff and finer grids (9 centres), and by under 1% when relaxed further (10). In the first two of those tests, weaker couplings changed by up to 11% and 6%. All of those were at the Γ point. For five more centres in smaller cells of InGaZnO₄, In₂O₃ and ZnO, three of them at a mean-value point, the higher cutoff and finer grids changed none by over 4%. In narrower gaps the spin reaches further, and the errors are larger: for Se⁺ in Si, in PBEsol, 512 sites on a mesh changed the nearest Si's coupling by about 20%, and a weaker one by over a factor of two. Each PAW file was tested on a few small radicals or free ions, against all-electron X2C in PySCF in the same functional, with the coupling's operator by our own code. Each isotope below has VASP's error in a for the worst test with s-like spin, and for the worst with pure p or d spin, whose a comes from polarisation alone, where there was such a test. Those errors are percentages of the all-electron HSE06 value, and a positive one lies on the side away from zero. With p or d spin, much of r²SCAN's and PBEsol's difference from HSE06 in a is this error in the core's treatment, so b and the atoms' spins compare the functionals more fairly. The field gradients weren't tested in that way. Quadrupole couplings of B, Zn, Ga, Ge and In may be somewhat off. Searching 61 defects again, with three times the random moves, found a lower state at 7 of their 183 stable charges (4%).", "definitions": "Couplings are for H = S·A·I, with the state's whole spin S, and include the sign of the isotope's magnetic moment. The isotropic part a is the contact term. The axial part b is half of the dipolar principal value of largest size, so an axial tensor has a + 2b along its axis and a − b across it. At g = 2, 28.0 MHz splits a line by 1 mT. Vzz is the electric field gradient's principal value of largest size, and η is |Vxx − Vyy|/|Vzz|. In the methods other than HSE06, b and Vzz are from the principal values whose axes lie nearest to HSE06's. An atom's spin is the net spin, in electrons, of all the space that is nearer to it than to any other atom, so a vacancy's is shared among its neighbours. The parts by angular momentum are those within its PAW sphere, which misses much of a diffuse orbital and can take in some of a neighbour's. Places are in Å from the defect's middle. They and the axes are in the Cartesian frame of the primitive cell below. A small v is a vacancy.", "structure_in_HSE06": {"in_words": "One N lies on a 3-fold site of B, with 3 N at 1.31 to 1.41 Å. One Mg lies between the sites, with 4 N at 1.88 to 2.20 Å. A 3-fold site of B is empty, 2.55 Å from the N and 1.13 Å from the Mg. Those two atoms are 2.83 Å apart. A host's atom between the sites, with an empty site beside it, has sometimes just swung aside, with its bonds whole.", "atoms_as_element_x_y_z_spin": ["N 0.91 -1.44 0.43 0.43", "Mg -0.49 0.71 -0.78 0.01", "N 0.96 -0.16 0.19 0.21", "N 2.10 -2.17 0.43 0.06", "N -0.34 -2.11 0.36 0.06", "N -1.78 -0.02 0.41 0.01", "N -0.42 2.39 0.06 0.00"]}, "spin_on_all_atoms_by_element": {"HSE06": {"B": 0.12, "Mg": 0.01, "N": 0.87}, "DD-PBE0": {"B": 0.12, "Mg": 0.01, "N": 0.87}, "r²SCAN": {"B": 0.13, "Mg": 0.01, "N": 0.86}, "PBEsol": {"B": 0.16, "Mg": 0.01, "N": 0.83}}, "isotopes": {"¹⁴N": {"I": "1", "γ/2π_MHz/T": 3.078, "Q_barn": 0.02044, "natural_abundance_percent": 99.632, "tests_on_radicals": {"with s-like spin": {"all_electron_a_in_HSE06_MHz": 127, "VASP's_error_percent": {"HSE06": 2, "r²SCAN": 13, "PBEsol": 5}}, "with pure p spin": {"all_electron_a_in_HSE06_MHz": 26.2, "VASP's_error_percent": {"HSE06": 6, "r²SCAN": 67, "PBEsol": 22}}, "VASP's_error_in_b_in_HSE06_percent": 3}}, "²⁵Mg": {"I": "5/2", "γ/2π_MHz/T": -2.608, "Q_barn": 0.199, "natural_abundance_percent": 10.0, "tests_on_radicals": {"with s-like spin": {"all_electron_a_in_HSE06_MHz": -177, "VASP's_error_percent": {"HSE06": 0, "r²SCAN": -6, "PBEsol": 0}}, "VASP's_error_in_b_in_HSE06_percent": 1}}, "¹¹B": {"I": "3/2", "γ/2π_MHz/T": 13.663, "Q_barn": 0.04059, "natural_abundance_percent": 80.1, "tests_on_radicals": {"with s-like spin": {"all_electron_a_in_HSE06_MHz": 375, "VASP's_error_percent": {"HSE06": 1, "r²SCAN": 2, "PBEsol": 4}}, "with pure p spin": {"all_electron_a_in_HSE06_MHz": -22.0, "VASP's_error_percent": {"HSE06": 99, "r²SCAN": -81, "PBEsol": 5}}, "VASP's_error_in_b_in_HSE06_percent": 2}}}, "about_the_shells": "No symmetry was imposed on the runs. The approximate point group has those of the crystal's operations that keep the nearby atoms within 0.07 Å (0.2 Å in a flexible network, if its bonds match), and the main spins and their couplings within 15%, in HSE06 or on a mesh if one was run. Spins and tensors are averaged over it, since the supercell and its k-point often have less symmetry than the defect. Where they split like nuclei by more than that, the group found is too low. A shell is the nuclei of one element that lie about as far from the defect's middle and whose principal values match within about 5% of the largest, by symmetry or by chance. Its values are their mean, and its place, neighbours and axis are those of one of them. Only the defect's own atoms, those with the most spin and the most strongly coupled are given, and none that lies nearly as close to the defect's image in the next cell. The values are for one frozen structure, whose spin can be gathered on fewer atoms than ESR finds. A real centre that hops or tunnels between like distortions shows their average, and one on another of the host's sites may differ.", "approximate_point_group": "C1", "shells": [{"nucleus": "¹⁴N", "count": 1, "role": "the defect's own and the one with the most spin in HSE06", "place_Å": "0.91 -1.44 0.43", "neighbours": "3 N at 1.31 to 1.41 Å", "spin_on_each_atom": {"HSE06": 0.433, "DD-PBE0": 0.437, "r²SCAN": 0.421, "PBEsol": 0.367}, "spin_in_its_sphere_in_HSE06": {"s": 0.021, "p": 0.342}, "isotropic_a_MHz": {"HSE06": 45.5, "DD-PBE0": 45.9, "r²SCAN": 52.7, "PBEsol": 27.4}, "core's_part_of_a_in_HSE06_MHz": -30.3, "axial_b_MHz": {"HSE06": 29.6, "DD-PBE0": 29.8, "r²SCAN": 29.3, "PBEsol": 24.8}, "principal_values_in_HSE06_MHz": [105, 16.1, 15.8], "axis_of_b_in_HSE06": "-0.01 0.10 1.00", "quadrupole_coupling_eQVzz/h_MHz": {"HSE06": -5.57, "DD-PBE0": -5.56, "r²SCAN": -5.73, "PBEsol": -5.64}, "η_in_HSE06": 0.28}, {"nucleus": "²⁵Mg", "count": 1, "role": "the defect's own", "place_Å": "-0.49 0.71 -0.78", "from_the_nearest_atom_with_the_most_spin_Å": 2.83, "neighbours": "4 N at 1.88 to 2.20 Å", "spin_on_each_atom": {"HSE06": 0.012, "DD-PBE0": 0.012, "r²SCAN": 0.012, "PBEsol": 0.013}, "spin_in_its_sphere_in_HSE06": {"s": 0.001, "p": 0.002, "d": 0.001}, "isotropic_a_MHz": {"HSE06": -2.45, "DD-PBE0": -2.44, "r²SCAN": -2.48, "PBEsol": -2.81}, "axial_b_MHz": {"HSE06": -0.45, "DD-PBE0": -0.45, "r²SCAN": -0.46, "PBEsol": -0.41}, "principal_values_in_HSE06_MHz": [-3.34, -2.08, -1.92], "axis_of_b_in_HSE06": "0.91 -0.41 -0.08", "quadrupole_coupling_eQVzz/h_MHz": {"HSE06": 8.62, "DD-PBE0": 8.59, "r²SCAN": 8.86, "PBEsol": 8.58}, "η_in_HSE06": 0.87}, {"nucleus": "¹⁴N", "count": 1, "place_Å": "0.96 -0.16 0.19", "from_the_nearest_atom_with_the_most_spin_Å": 1.31, "neighbours": "1 N at 1.31 Å, 1 B at 1.44 Å and 1 Mg at 1.94 Å", "spin_on_each_atom": {"HSE06": 0.207, "DD-PBE0": 0.208, "r²SCAN": 0.195, "PBEsol": 0.19}, "spin_in_its_sphere_in_HSE06": {"s": 0.004, "p": 0.123}, "isotropic_a_MHz": {"HSE06": 6.48, "DD-PBE0": 6.51, "r²SCAN": 10.9, "PBEsol": 3.45}, "core's_part_of_a_in_HSE06_MHz": -10.0, "axial_b_MHz": {"HSE06": 11.3, "DD-PBE0": 11.3, "r²SCAN": 10.7, "PBEsol": 9.63}, "principal_values_in_HSE06_MHz": [29.0, -5.19, -4.35], "axis_of_b_in_HSE06": "-0.22 0.12 0.97", "quadrupole_coupling_eQVzz/h_MHz": {"HSE06": 5.14, "DD-PBE0": 5.15, "r²SCAN": 5.22, "PBEsol": 4.87}, "η_in_HSE06": 0.9}, {"nucleus": "¹⁴N", "count": 1, "place_Å": "2.09 -2.17 0.43", "from_the_nearest_atom_with_the_most_spin_Å": 1.39, "neighbours": "1 N at 1.39 Å and 2 B at 1.45 to 1.47 Å", "spin_on_each_atom": {"HSE06": 0.064, "DD-PBE0": 0.064, "r²SCAN": 0.066, "PBEsol": 0.068}, "spin_in_its_sphere_in_HSE06": {"s": 0.001, "p": 0.034}, "isotropic_a_MHz": {"HSE06": 2.46, "DD-PBE0": 2.42, "r²SCAN": 4.57, "PBEsol": 1.97}, "core's_part_of_a_in_HSE06_MHz": -3.07, "axial_b_MHz": {"HSE06": 4.08, "DD-PBE0": 4.08, "r²SCAN": 4.19, "PBEsol": 3.73}, "principal_values_in_HSE06_MHz": [10.6, -1.77, -1.48], "axis_of_b_in_HSE06": "-0.19 0.19 0.96", "quadrupole_coupling_eQVzz/h_MHz": {"HSE06": 5.02, "DD-PBE0": 5.04, "r²SCAN": 4.99, "PBEsol": 4.68}, "η_in_HSE06": 0.29}, {"nucleus": "¹⁴N", "count": 1, "place_Å": "-0.34 -2.11 0.36", "from_the_nearest_atom_with_the_most_spin_Å": 1.41, "neighbours": "1 N at 1.41 Å and 2 B at 1.46 to 1.54 Å", "spin_on_each_atom": {"HSE06": 0.063, "DD-PBE0": 0.062, "r²SCAN": 0.065, "PBEsol": 0.069}, "spin_in_its_sphere_in_HSE06": {"p": 0.033}, "isotropic_a_MHz": {"HSE06": -0.37, "DD-PBE0": -0.4, "r²SCAN": 1.35, "PBEsol": -0.92}, "core's_part_of_a_in_HSE06_MHz": -3.04, "axial_b_MHz": {"HSE06": 4.14, "DD-PBE0": 4.13, "r²SCAN": 4.32, "PBEsol": 3.88}, "principal_values_in_HSE06_MHz": [7.91, -4.76, -4.28], "axis_of_b_in_HSE06": "0.06 0.09 0.99", "quadrupole_coupling_eQVzz/h_MHz": {"HSE06": 5.59, "DD-PBE0": 5.61, "r²SCAN": 5.57, "PBEsol": 5.2}, "η_in_HSE06": 0.26}, {"nucleus": "¹¹B", "count": 1, "place_Å": "2.12 0.69 0.33", "from_the_nearest_atom_with_the_most_spin_Å": 2.46, "neighbours": "3 N at 1.44 to 1.47 Å", "spin_on_each_atom": {"HSE06": 0.044, "DD-PBE0": 0.043, "r²SCAN": 0.045, "PBEsol": 0.051}, "spin_in_its_sphere_in_HSE06": {"s": 0.001, "p": 0.017}, "isotropic_a_MHz": {"HSE06": -1.44, "DD-PBE0": -1.37, "r²SCAN": 0.39, "PBEsol": -0.17}, "core's_part_of_a_in_HSE06_MHz": -3.09, "axial_b_MHz": {"HSE06": 2.24, "DD-PBE0": 2.24, "r²SCAN": 2.4, "PBEsol": 2.6}, "principal_values_in_HSE06_MHz": [-5.79, 3.04, -1.58], "quadrupole_coupling_eQVzz/h_MHz": {"HSE06": 3.37, "DD-PBE0": 3.39, "r²SCAN": 3.36, "PBEsol": 3.03}, "η_in_HSE06": 0.17}, {"nucleus": "¹⁴N", "count": 1, "place_Å": "3.38 0.01 0.44", "from_the_nearest_atom_with_the_most_spin_Å": 2.87, "neighbours": "3 B at 1.43 to 1.44 Å", "spin_on_each_atom": {"HSE06": 0.033, "DD-PBE0": 0.033, "r²SCAN": 0.033, "PBEsol": 0.036}, "spin_in_its_sphere_in_HSE06": {"s": 0.001, "p": 0.023}, "isotropic_a_MHz": {"HSE06": 1.24, "DD-PBE0": 1.25, "r²SCAN": 2.19, "PBEsol": 0.39}, "core's_part_of_a_in_HSE06_MHz": -1.89, "axial_b_MHz": {"HSE06": 1.82, "DD-PBE0": 1.81, "r²SCAN": 1.82, "PBEsol": 1.92}, "principal_values_in_HSE06_MHz": [4.88, -0.78, -0.38], "axis_of_b_in_HSE06": "0.04 -0.02 1.00", "quadrupole_coupling_eQVzz/h_MHz": {"HSE06": -0.28, "DD-PBE0": -0.28, "r²SCAN": -0.33, "PBEsol": -0.38}, "η_in_HSE06": 0.65}, {"nucleus": "¹¹B", "count": 1, "place_Å": "3.36 -1.41 0.42", "from_the_nearest_atom_with_the_most_spin_Å": 2.45, "neighbours": "3 N at 1.43 to 1.47 Å", "spin_on_each_atom": {"HSE06": 0.006, "DD-PBE0": 0.006, "r²SCAN": 0.007, "PBEsol": 0.01}, "spin_in_its_sphere_in_HSE06": {"s": -0.001}, "isotropic_a_MHz": {"HSE06": -3.1, "DD-PBE0": -3.11, "r²SCAN": -3.45, "PBEsol": -2.44}, "core's_part_of_a_in_HSE06_MHz": 0.05, "axial_b_MHz": {"HSE06": 0.75, "DD-PBE0": 0.76, "r²SCAN": 0.67, "PBEsol": 0.55}, "principal_values_in_HSE06_MHz": [-3.97, -3.74, -1.6], "axis_of_b_in_HSE06": "0.99 0.14 -0.03", "quadrupole_coupling_eQVzz/h_MHz": {"HSE06": 3.47, "DD-PBE0": 3.49, "r²SCAN": 3.49, "PBEsol": 3.17}, "η_in_HSE06": 0.3}], "agreement_between_methods": {"about": "Each is against HSE06. The overlap is 1 − Σ|s − s′|/Σ(|s| + |s′|) over all atoms, and is 1 where their spins are the same. The counts and the mean are over the shells above that have a principal value of 5 MHz or more in HSE06, and the mean is of the changes' sizes, in the principal value whose axis lies nearest to that of HSE06's largest. DD-PBE0 has nearly HSE06's share of exact exchange in this host, so their agreement is little test.", "DD-PBE0": {"overlap_of_the_atoms'_spins": 1.0, "shells_with_the_same_sign_of_a": "5 of 5", "same_strongest_shell": true, "mean_change_in_the_largest_principal_value_percent": 1}, "r²SCAN": {"overlap_of_the_atoms'_spins": 0.98, "shells_with_the_same_sign_of_a": "3 of 5", "same_strongest_shell": true, "mean_change_in_the_largest_principal_value_percent": 19}, "PBEsol": {"overlap_of_the_atoms'_spins": 0.92, "shells_with_the_same_sign_of_a": "5 of 5", "same_strongest_shell": true, "mean_change_in_the_largest_principal_value_percent": 18}}, "host_crystal": {"space_group": "P6_3/mmc", "primitive_cell_Å": ["2.5040 0.0000 0.0000", "-1.2520 2.1685 0.0000", "0.0000 0.0000 6.6610"], "supercell_matrix": [[-2, 3, -1], [-2, 3, 1], [5, 3, -1]], "nearest_image_Å": 12.8}, "run_times": ["a rough start in PBEsol or PBEsol+U, an HSE06 relaxation, and the couplings in HSE06 and then in the three other methods, in VASP (168 atoms): 1,348 s on 16 vCPUs (Intel Xeon)."]}